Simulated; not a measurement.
{"series": "Loss of Me from MMe(NMe2)2 as a radical, in the gas", "what_changes": "the central atom, M", "about": "These values are gathered from the members' own records, and the series may have further members that aren't given here. A pair of members is compared in the methods that have both. The methods disagree on it if two put it in opposite orders, each by more than any stated margin, and it's otherwise too close to tell if one is within that margin. Signs are counted likewise. A percentage is null where the mean size is within the margin. Agreement between methods doesn't show that they're right.", "quantities": [{"quantity": "the reaction's enthalpy at 298 K, in kJ/mol", "methods_and_checks": ["Single points, in Gaussian bases, on PBE0-D3(BJ) structures, with shared vibrational and spin–orbit terms. CCSD(T) is in a triple-zeta basis, with MP2's correction to quadruple zeta. A member may never have been made. The check that follows covers only the members that are marked as within it. On 36 measured main-group bond enthalpies (nearly all to H, halogens or alkyls, and none of them to Ga or In), ωB97M-V is off by a mean of 10 kJ/mol (3.1%), and passes the marks that were set beforehand."], "members": [{"member": "BMe(NMe2)2", "ωB97M-V": 429.2, "PBE0-D3(BJ)": 406.0, "r²SCAN-D4": 384.4, "ωB97M(2)": 425.1, "CCSD(T)": 416.7}, {"member": "AlMe(NMe2)2", "ωB97M-V": 367.5, "PBE0-D3(BJ)": 339.5, "r²SCAN-D4": 323.9, "ωB97M(2)": 356.7, "CCSD(T)": 350.4}, {"member": "GaMe(NMe2)2", "ωB97M-V": 324.6, "PBE0-D3(BJ)": 312.0, "r²SCAN-D4": 291.7, "ωB97M(2)": 327.2, "CCSD(T)": 325.8}, {"member": "InMe(NMe2)2", "note": "The DFT code warned of In(NMe2)2 in CCSD(T) (large singles), so that method's value is less sure.", "ωB97M-V": 270.1, "PBE0-D3(BJ)": 247.4, "r²SCAN-D4": 216.8, "ωB97M(2)": 269.4, "CCSD(T)": 261.9}], "agreement": {"margin": 4.0, "all methods": {"on_each_member's_sign": {"agree": 4, "disagree": 0}, "on_each_pair's_order": {"agree": 6, "disagree": 0}}, "PBE0-D3(BJ) against ωB97M-V": {"on_each_member's_sign": {"agree": 4, "disagree": 0}, "on_each_pair's_order": {"agree": 6, "disagree": 0}, "mean_difference": -21.6, "mean_absolute_difference_as_percent_of_the_mean_size": 6.2, "mean_absolute_difference_in_changes_between_members_as_percent_of_their_mean_size": 9.0}, "r²SCAN-D4 against ωB97M-V": {"on_each_member's_sign": {"agree": 4, "disagree": 0}, "on_each_pair's_order": {"agree": 6, "disagree": 0}, "mean_difference": -43.7, "mean_absolute_difference_as_percent_of_the_mean_size": 12.5, "mean_absolute_difference_in_changes_between_members_as_percent_of_their_mean_size": 12.0}, "ωB97M(2) against ωB97M-V": {"on_each_member's_sign": {"agree": 4, "disagree": 0}, "on_each_pair's_order": {"agree": 6, "disagree": 0}, "mean_difference": -3.25, "mean_absolute_difference_as_percent_of_the_mean_size": 1.3, "mean_absolute_difference_in_changes_between_members_as_percent_of_their_mean_size": 8.4}, "CCSD(T) against ωB97M-V": {"on_each_member's_sign": {"agree": 4, "disagree": 0}, "on_each_pair's_order": {"agree": 6, "disagree": 0}, "mean_difference": -9.15, "mean_absolute_difference_as_percent_of_the_mean_size": 2.8, "mean_absolute_difference_in_changes_between_members_as_percent_of_their_mean_size": 11.4}}}, {"quantity": "the length of the bond that breaks, in Å", "methods_and_checks": ["Relaxed in PBE0-D3(BJ), in the DFT code. On 33 measured gas-phase bond lengths, PBE0-D3(BJ) is off by a mean of 0.009 Å (0.5%), and passes the marks that were set beforehand."], "members": [{"member": "BMe(NMe2)2", "PBE0-D3(BJ)": 1.588}, {"member": "AlMe(NMe2)2", "PBE0-D3(BJ)": 1.952}, {"member": "GaMe(NMe2)2", "PBE0-D3(BJ)": 1.949}, {"member": "InMe(NMe2)2", "PBE0-D3(BJ)": 2.141}]}]}